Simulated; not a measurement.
{"formula": "ZnAlMoO4", "space_group": "Cmcm", "property": "effective masses", "method": {"name": "r²SCAN+U without spin–orbit coupling or phonons, as the bare bands' conductivity masses, averaged over each edge's carriers at 300 K", "program": "The DFT code and BoltzTraP2 26.3.1"}, "notes": ["A carrier's mass is the harmonic mean over directions.", "The distance to the next band is the least at one k-point, among the states within 0.1 eV of the edge.", "The masses are averaged over magnetic domains.", "The moments are held in their order, which a real crystal may have lost at 300 K. Another order, even of nearly the same energy, can halve or double a heavy mass.", "These masses can depend strongly on the U, and with the same U two codes differed by a quarter in one of our tests. Real carriers in such a crystal may hop as small polarons, which are left out.", "The remaining notes are on the crystal's structure and ground state.", "The gap in r²SCAN+U may be too narrow, but a U on Mo or W can also open a gap in a crystal that is really a metal.", "r²SCAN+U can choose the wrong magnetic order, or give one to a crystal that really has none."], "caution": "Some of these results are doubtful; see the notes after them.", "structure": {"cell": {"a": 5.748, "b": 8.866, "c": 6.188}, "sites": [["Zn", "4c", 0, 0.3367, 0.25], ["Al", "4c", 0, 0.6504, 0.25], ["Mo", "4a", 0, 0, 0], ["O", "8f", 0, 0.2375, 0.5207], ["O", "8g", 0.235, 0.5151, 0.25]], "relaxed_in": "r²SCAN+U (U = 2.7 eV on Mo)", "starting_structure": "a calculated one from the Alexandria database"}, "values": {"electron_mass_mₑ": 0.39, "electron_masses_by_direction_mₑ": {"along c": 0.35, "along b": 0.41, "along a": 0.44}, "electron_density_of_states_mass_mₑ": 0.39, "effective_density_of_conduction_states_at_300_K_per_cm3": 6.1e+18, "distance_to_the_next_conduction_band_of_its_spin_eV": 1.53, "hole_mass_mₑ": 4.3, "hole_masses_by_direction_mₑ": {"along b": 2.7, "along a": 4.4, "along c": 10}, "hole_density_of_states_mass_mₑ": 4.7, "effective_density_of_valence_states_at_300_K_per_cm3": 2.5e+20, "distance_to_the_next_valence_band_of_its_spin_eV": 0.0}, "ground_state": {"method": "r²SCAN+U", "program": "dft", "energy_above_hull_meV_per_atom": 88, "magnetic_order": "antiferromagnetic"}, "notes_on_the_results": {"notes": ["The magnetic cell is twice as large as the crystal's primitive cell. That folds the bands, so the next band can be the same one, brought from another wavevector.", "The remaining notes are on the crystal's structure and ground state.", "A U works against bonds between atoms of Mo or W, and favours moments in their place. In this crystal, atoms of Mo or W have moments, and their polyhedra share edges or faces. Not all such neighbours really bond. But if these do, their moments, their couplings and the gap may be false, and a form with shorter bonds may be more stable. An oxide may also seem much more stable than it is: of 36 with such moments, the U lowered the energy above the hull in 28, and by over 100 meV per atom in 11."], "on_the_method": {"known_error": "We have no test on magnets or on bands as narrow as its holes', whose masses depend strongly on the functional and the U, and whose real carriers often hop as small polarons."}}, "run_times": {"this_property": ["r²SCAN+U single point with band energies, 6 runs (28 atoms, 120 k-points, spin-polarised): from 24 s (bands at 57 k-points) to 59 s (bands at 320 k-points) on 16 vCPUs (AMD EPYC), summing to 4.2 min.", "BoltzTraP2, band interpolation and Boltzmann transport (28 atoms, 6 bands, 542 irreducible k-points): 23 s on 4 vCPUs (AMD EPYC).", "Together these used 69 vCPU-minutes."]}}